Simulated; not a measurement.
{"formula": "Sc2SnC", "space_group": "P6_3/mmc", "property": "relaxed structure and formation energy", "method": {"name": "r²SCAN", "program": "dft", "known_error": "On alloys and other crystals with few anions or none in our tests, it missed measured formation enthalpies by 0.05 eV per atom and volumes by 1.5% on average. Its competing phases and elements may have used any of our builds. Put on one zero, their energies agreed within 0.13 meV per atom in nine of ten, but about one magnetic run in fifty ended in another state."}, "notes": ["A learned potential took the relaxation's first steps, and DFT finished it. No distortion of lower symmetry was looked for, except any that an order of spins or orbitals brings, so the crystal may be unstable against one.", "The values with spin–orbit coupling rest on a further run, with no atom moved. All the others leave it out.", "The hull is built from a list of measured and predicted phases of these elements, in the same method. Most of those were relaxed by a learned potential and then loosely by DFT, which in a few left the potential's cell as it was.", "In our tests the cohesive energies of 22 transition metals missed by 0.4 eV per atom on average, and a compound carries its elements' errors in proportion.", "The states at the Fermi level are averaged over about 0.1 eV.", "Our list of phases has no other structure of this formula, so none was compared.", "r²SCAN puts grey tin, the reference for Sn, about 0.1 eV per atom too far below white tin, the metal (against the real difference in Mehl et al., arXiv:2010.07168). So a metal's formation energy can be about 0.1 eV too high for each Sn atom, as our fit to measured intermetallics also finds, with a wide scatter. That changes its energy above the hull only where elemental Sn is a competing phase."], "values": {"formation_energy_eV_per_atom": -0.787, "energy_above_hull_meV_per_atom": 0, "cohesive_energy_eV_per_atom": 5.52, "band_gap_eV": 0.0, "states_at_fermi_level_per_eV_per_atom": 0.41, "unenhanced_sommerfeld_coefficient_mJ_per_K2_per_mol_of_atoms": 0.97, "density_g_per_cm3": 5.02, "volume_Å3_per_atom": 18.24, "magnetic_order": "none", "formation_energy_with_spin_orbit_eV_per_atom": -0.787, "band_gap_with_spin_orbit_eV": 0.0, "states_at_fermi_level_with_spin_orbit_per_eV_per_atom": 0.41, "dimensions_of_bonding": 3, "is_polar": false, "nearest_neighbours_Å": {"Sc–C": 2.29, "Sc–Sn": 3.16}, "neighbours": {"Sc": "3 C at 2.29 Å, 9 Sc (3 at 3.11 and 6 at 3.38 Å) and 3 Sn at 3.16 Å", "Sn": "6 Sc at 3.16 Å and 6 Sn at 3.38 Å [anticuboctahedron]", "C": "6 Sc at 2.29 Å [CSc₆ octahedron, angles 85 to 95°]"}, "lowest_mixture_of_other_formulas": [{"formula": "Sc3SnC", "space_group": "Pm-3m", "share_of_atoms": 0.833, "formation_energy_eV_per_atom": -0.898, "structure_is_from": "the Materials Project"}, {"formula": "C", "share_of_atoms": 0.083}, {"formula": "Sn", "share_of_atoms": 0.083}], "energy_above_that_mixture_meV_per_atom": -38}, "structure": {"cell": {"a": 3.378, "c": 14.766}, "sites": [["Sc", "4f", "1/3", "2/3", 0.5819], ["Sn", "2c", "1/3", "2/3", 0.25], ["C", "2a", 0, 0, 0]], "relaxed_in": "r²SCAN", "before_relaxation": {"source": "a calculated one, made by putting other elements into a structure from the Materials Project or the Crystallography Open Database and relaxing it with the learned potential PET-OMat", "space_group": "P6_3/mmc", "cell": {"a": 3.377, "c": 14.95}, "sites": [["Sc", "4f", "1/3", "2/3", 0.5811], ["Sn", "2c", "1/3", "2/3", 0.25], ["C", "2a", 0, 0, 0]]}}, "notes_on_the_results": {"notes": ["Through its 3 C, Sc shares edges with 3 Sc, and corners with 9 Sc (Sc–C–Sc 95 to 180°). That count leaves out Sn.", "The formation energy is relative to hcp Sc (ferromagnetic in r²SCAN, unlike the real metal; the moments lower that metal by about 40 meV per Sc atom), grey Sn and graphite.", "The relaxed crystal is itself among the listed phases, one from OQMD.", "No lower state came from starting with parallel spins."]}, "run_times": {"relaxation_and_ground_state": ["r²SCAN single point, 5 runs (8 atoms): from 7 s (363 k-points, light settings) to 15 s (98 k-points, spin-polarised) on 4 vCPUs (Intel Xeon), summing to 50 s.", "r²SCAN relaxation (8 atoms, 363 k-points, 5 steps): 12 s on 4 vCPUs (Intel Xeon 6975P-C).", "r²SCAN single point with band energies (8 atoms, 432 k-points, bands at 144 k-points): 5 s on 16 vCPUs (AMD EPYC).", "r²SCAN single point with density of states (8 atoms, 162 k-points, 1,296-point k-mesh for the density of states): 12 s on 4 vCPUs (Intel Xeon 6975P-C).", "r²SCAN+SOC single point with density of states (8 atoms, 162 k-points, 1,296-point k-mesh for the density of states): 26 s on 4 vCPUs (Intel Xeon 6975P-C).", "Together these used 8.0 vCPU-minutes."]}}